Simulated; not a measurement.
{"formula": "BaMgS2", "space_group": "P2_1/c", "property": "electric field gradients and quadrupole couplings", "method": {"name": "r²SCAN+rVV10", "program": "dft", "known_error": "In our tests on 74 crystals, 83 quadrupole couplings of various elements lay typically 10% from the measured ones, and within 25% four times in five, though small ones can be far off."}, "notes": ["The gradients are for atoms at rest. Vzz is the tensor's principal value of largest size. A coupling is the size of eQVzz/h, for the isotope's tabulated quadrupole moment Q (Stone, IAEA, INDC(NDS)-0833, 2021). A site's number counts its element's sites in the structure's order.", "The remaining notes are on the crystal's structure and ground state.", "The gap in r²SCAN+rVV10 is typically 20 to 30% too narrow, by our tests."], "structure": {"cell": {"a": 7.522, "b": 7.996, "c": 6.954, "beta": 104.21}, "sites": [["Ba", "4e", 0.1809, 0.0769, 0.3064], ["Mg", "4e", 0.3609, 0.6661, 0.3552], ["S", "4e", 0.1223, 0.7458, 0.529], ["S", "4e", 0.434, 0.119, 0.7594]], "relaxed_in": "r²SCAN+rVV10", "starting_structure": "a calculated one from the Alexandria database"}, "values": {"sites": {"Ba": {"Vzz_1e21_V_per_m2": -4.48, "asymmetry": 0.76, "isotope": "137Ba", "quadrupole_coupling_size_MHz": 25.6, "highest_NQR_line_MHz": 14.0}, "Mg": {"Vzz_1e21_V_per_m2": -1.02, "asymmetry": 0.55, "Vzz_axis": "at 39° to its shortest bond (to S)", "isotope": "25Mg", "quadrupole_coupling_size_MHz": 4.93, "highest_NQR_line_MHz": 1.4}, "S1": {"Vzz_1e21_V_per_m2": -2.62, "asymmetry": 0.08, "isotope": "33S", "quadrupole_coupling_size_MHz": 4.4, "highest_NQR_line_MHz": 2.2}, "S2": {"Vzz_1e21_V_per_m2": 3.25, "asymmetry": 0.61, "isotope": "33S", "quadrupole_coupling_size_MHz": 5.45, "highest_NQR_line_MHz": 2.89}}}, "ground_state": {"method": "r²SCAN+rVV10", "program": "dft", "energy_above_hull_meV_per_atom": 49, "magnetic_order": "none"}, "notes_on_the_results": {"notes": ["The remaining notes are on the crystal's structure and ground state.", "Another structure of this formula, one from OQMD in space group Pmmn, lies 31 meV per atom below the crystal."]}, "run_times": {"this_property": ["r²SCAN+rVV10 single point with electric field gradients (16 atoms, 120 k-points): 11 s on 16 vCPUs (AMD EPYC)."]}}